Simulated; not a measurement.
{"material": "amorphous Ge₄₅Te₅₅", "family": "selector and phase-change alloys", "design": {"base": "Te", "second": "Ge", "second_percent": 45, "third": null, "third_percent": 0, "fourth": null, "fourth_percent": 0}, "nominal_atomic_percent": {"Ge": 45.0, "Te": 55.0}, "method": "One cell of this glass, which learned potentials quenched from the melt and DFT then relaxed. One cell's values scatter about the glass's. The melts were cooled under a load, which was chosen to bring six trial glasses near their measured densities. So fast a quench leaves more disorder than a real glass has, and the composition may really crystallise or unmix. VASP then calculated the cells in r²SCAN+rVV10 at one k-point, without spin. A learned potential proposes how the ions follow a strain or a field, and directions in which it slides are pinned. That can leave one cell's modulus a fifth too high. The moduli are Voigt's averages, an upper bound. Neighbours are counted within 0.4 Å of the sum of their covalent radii but not across four-membered rings, and their means are over the atoms. The mean bond length averages each kind of bond's median. The formation energy is from the elements' crystals and molecules, with no correction. The electrons' responses are plain r²SCAN's. The spectrum is of independent electrons on a finer mesh, with the empty bands raised by HSE06's shift. Tauc's line is fitted where α is 100,000 to 400,000 per cm. The index is at 1550 nm, from that spectrum alone. The index leaves out the defects' absorption, below the Tauc gap or under 0.25 eV in r²SCAN. A nearly gapless cell's index can be a fifth from the others'.", "check_against_measurements": {"summary": "Against measurements on chalcogenide films and glasses, this method's mean error, and its root-mean-square error in a change, were: density 3% low and 4% (32 cases, and 1 with no value); Young's modulus 14% low and 20% (32 cases); index 7% high and 11% (18 cases); dielectric constant κ 4% high and 24% (8 cases, and 2 with no value); Tauc gap 22% low and 29% (27 cases). Over amorphous materials of all sorts, they were 1% high and 2% for 50 bond lengths, and 1% high and 13% for 53 coordination numbers. Between like materials the Tauc gap did no better than predicting no change. There were too few cases to judge dielectric constant κ. No formation energy or thermal conductivity was compared.", "properties": {"density": {"bar": "met", "least_change_taken_as_resolved": "10%"}, "Young's modulus": {"bar": "missed, with an error in a change of 20%, against a bar of 13% and 44% for predicting no change", "least_change_taken_as_resolved": "22%"}, "refractive index": {"bar": "missed, with an error in a change of 11%, against a bar of 3.5% and 22% for predicting no change", "least_change_taken_as_resolved": "13%"}, "mean bond length": {"bar": "missed, with an error in a change of 2.7% among films, against a bar of 2% and 22% for predicting no change", "least_change_taken_as_resolved": "4%"}, "mean coordination number": {"bar": "missed, with an error in a change of 13% (15% among films), against a bar of 10% and 69% for predicting no change", "least_change_taken_as_resolved": "17%"}}, "failed": {"Tauc gap, between like materials": "an error in a change of 29%, against a bar of 9% and 24% for predicting no change"}}, "atoms_in_the_cell": {"Ge": 45, "Te": 55}, "density_g_per_cm3": 5.545, "youngs_modulus_gpa": 28.681, "mean_coordination": 2.9, "mean_bond_length_angstrom": 2.714, "formation_energy_ev_per_atom": 0.057, "bulk_modulus_gpa": 21.297, "shear_modulus_gpa": 11.243, "failures": [], "structure_from_the_learned_potential": {"cubic_cell_side_angstrom": 14.491, "positions_angstrom": {"Ge": [[1.749, 6.381, 0.3], [7.947, 3.472, 8.474], [7.662, 1.35, 1.546], [13.886, 12.436, 1.465], [1.618, 7.539, 7.682], [8.215, 5.681, 5.426], [13.867, 0.608, 6.646], [14.449, 12.534, 12.054], [11.971, 5.246, 13.09], [3.49, 10.867, 8.719], [10.992, 8.61, 2.58], [2.711, 14.032, 6.582], [4.963, 1.802, 3.823], [10.979, 12.222, 5.85], [11.132, 13.719, 3.551], [8.785, 3.128, 13.282], [5.482, 4.331, 11.694], [14.104, 3.577, 2.552], [12.077, 2.504, 1.545], [10.974, 8.205, 6.477], [3.762, 11.244, 12.677], [0.138, 6.322, 10.756], [5.413, 2.261, 6.296], [5.698, 14.177, 8.551], [3.249, 9.166, 4.639], [13.939, 13.55, 9.78], [7.942, 8.802, 1.281], [8.711, 10.581, 8.839], [13.909, 10.639, 5.059], [1.985, 3.56, 5.803], [5.413, 4.174, 1.041], [12.306, 0.699, 14.286], [1.573, 7.618, 3.519], [5.75, 0.218, 12.807], [7.772, 9.72, 5.057], [6.314, 12.176, 1.309], [1.77, 10.974, 1.229], [3.079, 4.791, 1.636], [2.125, 6.07, 12.323], [9.587, 5.733, 8.684], [11.551, 12.68, 9.913], [5.856, 12.966, 10.75], [11.867, 8.844, 10.43], [9.1, 10.978, 12.647], [12.235, 2.827, 10.577]], "Te": [[0.86, 8.818, 9.79], [8.321, 7.777, 7.302], [3.145, 8.488, 1.017], [1.703, 5.034, 8.204], [0.318, 14.457, 13.853], [13.386, 9.735, 2.469], [13.748, 14.102, 3.606], [6.491, 7.242, 2.912], [3.697, 1.483, 8.267], [11.277, 0.072, 7.151], [6.862, 2.161, 11.136], [1.188, 10.401, 13.017], [9.894, 4.929, 11.514], [2.531, 0.735, 4.232], [13.867, 3.567, 12.613], [14.396, 7.925, 5.72], [10.169, 8.107, 0.113], [4.024, 8.461, 7.078], [10.941, 0.971, 12.094], [4.785, 12.413, 6.754], [6.733, 14.289, 3.59], [9.996, 3.925, 6.642], [3.126, 13.12, 10.783], [6.882, 5.316, 13.711], [10.323, 1.768, 3.296], [9.191, 10.592, 2.881], [0.582, 12.593, 7.548], [11.738, 10.667, 8.216], [7.936, 13.834, 14.138], [5.357, 6.358, 10.07], [10.651, 4.546, 0.763], [5.929, 4.726, 7.058], [3.07, 3.621, 12.29], [14.481, 1.549, 9.397], [4.973, 1.674, 0.62], [1.96, 11.431, 4.384], [7.266, 4.405, 2.857], [14.0, 6.083, 1.656], [9.213, 8.696, 11.133], [3.226, 5.508, 4.168], [10.846, 6.553, 4.202], [13.087, 7.582, 12.786], [12.054, 6.68, 8.515], [8.893, 12.883, 10.384], [11.245, 12.987, 0.872], [5.474, 10.165, 3.547], [3.731, 12.821, 0.482], [8.297, 12.025, 6.363], [13.879, 3.685, 5.138], [5.936, 10.405, 9.895], [1.772, 2.531, 1.517], [12.104, 11.37, 12.244], [7.601, 0.983, 7.213], [6.6, 9.997, 13.914], [4.21, 7.66, 12.271]]}}, "structure_relaxed_by_dft": {"cubic_cell_side_angstrom": 14.55, "positions_angstrom": {"Ge": [[1.811, 6.328, 0.229], [7.905, 3.456, 8.472], [7.636, 1.333, 1.425], [13.903, 12.499, 1.687], [1.564, 7.586, 7.78], [8.278, 5.732, 5.454], [13.89, 0.695, 6.766], [14.504, 12.612, 12.25], [11.982, 5.281, 13.122], [3.536, 10.848, 8.669], [11.045, 8.562, 2.573], [2.671, 14.171, 6.652], [4.876, 1.858, 3.699], [11.04, 12.305, 5.941], [11.014, 13.897, 3.679], [8.855, 3.094, 13.415], [5.588, 4.278, 11.7], [14.133, 3.664, 2.626], [12.111, 2.561, 1.628], [11.169, 8.209, 6.456], [3.843, 11.374, 12.702], [0.096, 6.287, 10.814], [5.381, 2.339, 6.192], [5.788, 14.183, 8.431], [3.172, 9.191, 4.637], [14.142, 13.622, 9.918], [7.999, 8.866, 1.286], [8.826, 10.64, 8.88], [13.928, 10.579, 5.156], [2.015, 3.599, 5.904], [5.451, 4.187, 1.071], [12.366, 0.724, 14.436], [1.5, 7.645, 3.466], [5.747, 0.16, 12.77], [7.718, 9.776, 5.065], [6.4, 12.197, 1.263], [1.833, 10.98, 1.222], [3.099, 4.778, 1.664], [2.165, 6.015, 12.309], [9.491, 5.839, 8.773], [11.671, 12.739, 9.938], [5.936, 12.957, 10.657], [12.003, 8.882, 10.449], [9.197, 10.974, 12.795], [12.245, 2.785, 10.603]], "Te": [[0.851, 8.883, 9.89], [8.426, 7.914, 7.216], [3.166, 8.502, 0.97], [1.8, 5.085, 8.312], [0.336, 0.047, 13.973], [13.423, 9.781, 2.515], [13.675, 14.203, 3.791], [6.542, 7.237, 2.902], [3.82, 1.476, 8.298], [11.312, 0.115, 7.365], [6.962, 2.093, 11.124], [1.282, 10.487, 13.054], [9.907, 4.869, 11.574], [2.431, 0.767, 4.26], [13.909, 3.645, 12.555], [14.442, 7.857, 5.76], [10.221, 8.231, 0.02], [3.985, 8.473, 7.077], [11.036, 0.899, 12.211], [4.681, 12.476, 6.66], [6.661, 14.404, 3.55], [10.042, 3.986, 6.755], [3.182, 13.263, 10.83], [6.931, 5.299, 13.764], [10.324, 1.898, 3.383], [9.307, 10.586, 2.962], [0.525, 12.7, 7.574], [11.764, 10.708, 8.225], [7.929, 13.826, 14.137], [5.443, 6.336, 10.097], [10.65, 4.568, 0.735], [5.919, 4.782, 7.036], [3.164, 3.566, 12.268], [0.043, 1.581, 9.523], [5.017, 1.716, 0.468], [1.898, 11.483, 4.473], [7.284, 4.345, 2.931], [14.056, 6.072, 1.494], [9.289, 8.755, 11.218], [3.206, 5.585, 4.198], [10.987, 6.49, 4.22], [13.112, 7.618, 12.825], [12.057, 6.672, 8.594], [9.014, 12.96, 10.474], [11.274, 13.108, 0.999], [5.367, 10.08, 3.445], [3.799, 12.862, 0.513], [8.331, 12.056, 6.413], [13.97, 3.799, 5.233], [5.958, 10.405, 9.833], [1.688, 2.542, 1.572], [12.232, 11.382, 12.291], [7.584, 1.034, 7.064], [6.618, 10.029, 13.94], [4.273, 7.605, 12.308]]}}, "run_times": ["melt and quench on a learned NEP in LAMMPS, and an anneal on PET-MAD-S 1.6, 6 runs (100 atoms): 1,172 to 1,862 s each on 4 vCPUs (AMD EPYC).", "r²SCAN+rVV10 relaxation in VASP, 6 runs (100 atoms): 394 to 1,189 s each on 16 vCPUs (AMD EPYC, Intel Xeon).", "a step, with no result, 4 runs: 51 to 94 s each on 16 vCPUs (AMD EPYC, Intel Xeon).", "r²SCAN+rVV10 elastic constants in VASP, 6 runs (100 atoms): 526 to 1,320 s each on 16 vCPUs (AMD EPYC, Intel Xeon).", "HSE06 levels in VASP, 4 runs (100 atoms): 149 to 230 s each on 16 vCPUs (AMD EPYC, Intel Xeon).", "r²SCAN optical spectrum in VASP, 4 runs (100 atoms): 399 to 765 s each on 16 vCPUs (AMD EPYC, Intel Xeon)."]}